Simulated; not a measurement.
{"series": "The resistance of grain boundaries in TiC (rock salt): the misorientation of the (111) twin, on other planes through [1-10]", "what_changes": "the plane's inclination to (111). A member keeps its usual name, which may be another description of the same boundary.", "about": "These values are gathered from the members' own records, and the series may have further members that aren't given here. A pair of members is compared in the methods that have both. The methods disagree on it if two put it in opposite orders, each by more than any stated margin, and it's otherwise too close to tell if one is within that margin. Signs are counted likewise. A percentage is null where the mean size is within the margin. Agreement between methods doesn't show that they're right.", "quantities": [{"quantity": "the specific resistance at 300 K, in fΩ m²", "methods_and_checks": ["Landauer transmission from plane-wave DFT, in r²SCAN, PBEsol and LAK (the meta-GGA of Lebeda, Aschebrock and Kümmel), across one flat, ordered boundary that r²SCAN relaxed from potentials' proposals. The resistance leaves out the perfect crystals' ballistic one. We found no usable measurement of the resistance of a boundary or fault in such a compound. On elemental metals' clean boundaries this method missed its lab check, as in earlier studies, since real polycrystals resisted up to several times as much."], "members": [{"member": "Σ3 (111)[1-10] symmetric tilt boundary, at 0.0°", "r²SCAN": 4.45, "PBEsol": 5.07, "LAK": 4.27}, {"member": "Σ3 (110)/(114)[1-10] asymmetric tilt boundary, at 35.3°", "note": "The bicrystal in which it was searched was distorted even in its grains' middles, so thicker grains may have another form.", "r²SCAN": 16.6, "PBEsol": 16.5, "LAK": 15.5}, {"member": "Σ3 (55-1)/(117)[1-10] asymmetric tilt boundary, at 43.3°", "r²SCAN": 19.8, "PBEsol": 19.0, "LAK": 19.4}, {"member": "Σ3 (22-1)/(001)[1-10] asymmetric tilt boundary, at 54.7°", "r²SCAN": 25.5, "PBEsol": 24.7, "LAK": 24.4}, {"member": "Σ3 (11-1)/(-1-15)[1-10] asymmetric tilt boundary, at 70.5°", "note": "In the transmission's longer slab r²SCAN leaves a force of 0.20 eV/Å on a relaxed atom.", "r²SCAN": 30.7, "PBEsol": 26.4, "LAK": 33.2}, {"member": "Σ3 (112)[1-10] symmetric tilt boundary, at 90.0°", "r²SCAN": 29.9, "PBEsol": 24.5, "LAK": 31.0}], "agreement": {"margin": 0.02, "all methods": {"on_each_member's_sign": {"agree": 6, "disagree": 0}, "on_each_pair's_order": {"agree": 14, "disagree": 1}}, "PBEsol against r²SCAN": {"on_each_member's_sign": {"agree": 6, "disagree": 0}, "on_each_pair's_order": {"agree": 14, "disagree": 1}, "mean_difference": -1.8, "mean_absolute_difference_as_percent_of_the_mean_size": 9.5, "mean_absolute_difference_in_changes_between_members_as_percent_of_their_mean_size": 24.1}, "LAK against r²SCAN": {"on_each_member's_sign": {"agree": 6, "disagree": 0}, "on_each_pair's_order": {"agree": 15, "disagree": 0}, "mean_difference": 0.137, "mean_absolute_difference_as_percent_of_the_mean_size": 5.0, "mean_absolute_difference_in_changes_between_members_as_percent_of_their_mean_size": 14.0}}}]}